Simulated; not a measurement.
{"formula": "Ce6Mg23Sn", "space_group": "Fm-3m", "property": "Bader charges", "method": {"name": "r²SCAN, with Bader's analysis of the density", "program": "our DFT code", "known_error": "In our tests on over 100 crystals, our DFT code's and VASP's mean charges of an element differed by 0.01 e in the median, and by about 0.3 e at most, in perchlorates, where our DFT code's match a calculation with all the electrons."}, "notes": ["Sites are numbered by element in the order of the structure's list, and are given only where an element's atoms differ by 0.05 e or more.", "A Bader charge is not an oxidation state: in a salt it's usually smaller, and in an alloy it also counts how the atoms share the space.", "Our own script averages the atoms' charges, and gives any maximum of the density on a bond between two like atoms of a non-metal or metalloid to those atoms.", "Electrons between the atoms, as in an electride, count as an atom's unless the density has a maximum there.", "The values leave out spin–orbit coupling.", "The remaining notes are on the crystal's structure and ground state.", "r²SCAN leaves the 4f electron of trivalent Ce at the Fermi level, which can make an insulator a metal. A partly filled 4f shell has several states in r²SCAN, and a calculation can end in one that is up to 0.1 eV per atom above the lowest.", "r²SCAN can give a metal moments that are too large, or that the real one lacks, and can choose the wrong order."], "caution": "The crystal's structure or ground state is in some doubt; see the notes after the results.", "values": {"mean_charges_e": {"Ce": 1.04, "Mg": -0.19, "Sn": -1.78}, "charges_of_unlike_sites_e": {"Mg1": 0.57, "Mg2": 0.17, "Mg3": -0.04, "Mg4": -0.72}, "mean_basin_volumes_Å3": {"Ce": 28.8, "Mg": 24.7, "Sn": 42.1}}, "structure": {"cell": {"a": 14.632}, "sites": [["Ce", "24e", 0.2837, 0, 0], ["Mg", "4a", 0, 0, 0], ["Mg", "24d", 0, 0.25, 0.25], ["Mg", "32f", 0.1234, 0.1234, 0.1234], ["Mg", "32f", 0.33, 0.33, 0.33], ["Sn", "4b", 0.5, 0.5, 0.5]], "relaxed_in": "r²SCAN", "starting_structure": "a measured one from the Crystallography Open Database"}, "ground_state": {"method": "r²SCAN", "program": "our DFT code", "energy_above_hull_meV_per_atom": 0, "magnetic_order": "ferrimagnetic", "kind_of_order_is_decided_in_this_method": false}, "notes_on_the_results": {"notes": ["The remaining notes are on the crystal's structure and ground state.", "The magnetic order is undecided, since the lowest states are too close to rank with confidence.", "A further run with spin–orbit coupling ended with markedly other moments than the ground state's, which may or may not be the coupling's doing."]}, "run_times": {"this_property": ["Our DFT code, r²SCAN single point with Bader charges (30 atoms, 128 k-points, spin-polarised): 8.8 min on 16 vCPUs (AMD EPYC)."]}}